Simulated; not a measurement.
{"formula": "Cs2Cu2ZrSe4", "space_group": "C222", "property": "band gap", "method": {"name": "HSE06, without phonons or spin–orbit coupling, but for the values that name the coupling", "program": "dft", "known_error": "In our tests on nine compounds of Cu with an early transition metal, HSE06 was usually too wide, by 0.3 eV on average, and in two such oxides of Ag it was within 0.25."}, "notes": ["Coordinates of k are in the reciprocal axes of the conventional cell."], "values": {"band_gap_eV": 2.62, "gap_type": "indirect", "valence_top_at": "zone-boundary point k = (0, 0, 0.5)", "conduction_bottom_at": "zone-boundary point k = (0, 1, 0)", "least_direct_gap_eV": 2.97, "least_direct_gap_at": "zone-boundary point k = (0, 1, 0)", "band_gap_with_spin_orbit_eV": 2.6}, "structure": {"cell": {"a": 5.918, "b": 14.398, "c": 5.923}, "sites": [["Cs", "4k", 0.25, 0.25, 0.2579], ["Cu", "2a", 0, 0, 0], ["Cu", "2c", 0.5, 0, 0.5], ["Zr", "2b", 0, 0.5, 0], ["Se", "8l", 0.2461, 0.0952, 0.747]], "relaxed_in": "r²SCAN+rVV10", "starting_structure": "a calculated one, made by putting other elements into a structure from the Materials Project or the Crystallography Open Database and relaxing it with the learned potential PET-OMat"}, "ground_state": {"method": "r²SCAN+rVV10", "program": "dft", "energy_above_hull_meV_per_atom": 13, "band_gap_eV": 1.99, "magnetic_order": "none"}, "notes_on_the_results": {"notes": ["The gap with spin–orbit coupling is HSE06's, less the 0.02 eV that the coupling takes from the gap in r²SCAN on this structure."]}, "run_times": {"this_property": ["HSE06 single point with band energies (9 atoms, 36 k-points, bands at 4 k-points): 25 s on 16 vCPUs (AMD EPYC).", "r²SCAN single point, 2 runs (9 atoms): 6 s (36 k-points) and 35 s (160 k-points) on 4 vCPUs (Intel Xeon).", "r²SCAN single point with band energies, 2 runs (9 atoms, 36 k-points): 18 s (bands at 63 k-points) and 27 s (bands at 15 k-points) on 4 vCPUs (Intel Xeon).", "r²SCAN+SOC single point with band energies (9 atoms, 36 k-points, with a search for the band edges over many further k-points): 2.3 min on 16 vCPUs (Intel Xeon).", "Together these used 50 vCPU-minutes.", "Of these, the runs added for a study of the band edges with spin–orbit coupling (methods run: r²SCAN, r²SCAN+SOC) used 43 vCPU-minutes.", "A calculation may also rest on runs that weren't added for it."]}}